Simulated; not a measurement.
{"formula": "HfGe2O6", "space_group": "C2/c", "property": "point defect", "of": {"defect": "Mn on Hf's site"}, "method": {"name": "HSE06 supercell at one k-point, with the atoms held where r²SCAN left them after a search in PBEsol, and corrected for its size", "program": "VASP 6.6.1, with our DFT code for the band gap and the permittivities, and pydefect 0.10.1 for the correction", "known_error": "Twelve levels of V to Ni in five semiconductors, none an oxide or halide, lay 0.2 eV too near the valence band on average and up to 0.75."}, "notes": ["Charges from +3 to −3 were calculated, in a supercell of 72 atoms whose images lie 10.2 Å apart. There, at one mean-value k-point, away from Γ, VASP relaxed 39 defect structures with PBEsol, and then, with r²SCAN, the best at each charge that the defect held. A relaxation stops, often at its first step in the second functional, once it is predicted to gain under 4 meV more in the first or 8 meV in the second, and that gain is counted. One that runs out of steps may have up to 50 meV left. The size correction (after Kumagai and Oba) uses a static permittivity of 7.5 to 9.1 by axis.", "Only the nearest neighbours are listed, so longer bonds may be left out.", "The remaining notes are on the crystal's structure and ground state.", "The gap in r²SCAN is typically 20 to 30% too narrow, by our tests."], "caution": "Some of these results are doubtful; see the notes after them.", "structure": {"cell": {"a": 10.187, "b": 9.296, "c": 5.649, "beta": 109.46}, "sites": [["Hf", "4e", 0, 0.107, 0.25], ["Ge", "8f", 0.2012, 0.417, 0.2505], ["O", "8f", 0.1147, 0.0627, 0.6298], ["O", "8f", 0.134, 0.4913, 0.953], ["O", "8f", 0.1456, 0.2405, 0.2303]], "relaxed_in": "r²SCAN", "starting_structure": "a calculated one from the Alexandria database"}, "values": {"host_band_gap_eV": 5.96, "stable_charges": null, "transition_levels": [{"charges": "+1/0", "above_valence_band_eV": null, "below_conduction_band_eV": null}, {"charges": "0/-1", "above_valence_band_eV": 2.36, "below_conduction_band_eV": 3.6}, {"charges": "-1/-2", "above_valence_band_eV": 4.0, "below_conduction_band_eV": 1.97}]}, "ground_state": {"method": "r²SCAN", "program": "our DFT code", "energy_above_hull_meV_per_atom": 63, "magnetic_order": "none"}, "notes_on_the_results": {"notes": ["VASP then ran HSE06 on five of the defect's structures and on the perfect cell, with the atoms held. Those are the states that were stable in r²SCAN or might become so, with any other spin that lay lowest in PBEsol but that neither of the two could hold, and the hybrid hasn't tested any other charge. The valence-band top is the perfect cell's highest level, moved by r²SCAN's step from its k-point to the true top, and the gap of 6.0 eV is HSE06's by our DFT code. These values leave out spin–orbit coupling, which hardly changes the ground state's gap.", "The study in r²SCAN has these doubts. At a charge of +1, but for the move of the valence-band top to HSE06's, holes are bound hardly more deeply than in the perfect crystal, if at all, and may lie on the host. So that charge isn't counted. Whether a charge more positive than 0 is stable isn't known, since that turns on an energy that this method can't give. The hybrid ran only on its structures, so a level beside a charge of +1 isn't settled here either.", "As the Fermi level rises through the gap, the defect's charge seems to go from +1 to 0, then −1, then −2. (+1/0) isn't settled, and came out 0.12 eV above the valence-band top and 5.85 eV below the conduction-band bottom. (0/−1) lies 2.36 eV above the valence-band top and 3.60 eV below the conduction-band bottom. (−1/−2) lies 4.00 eV above the valence-band top and 1.97 eV below the conduction-band bottom.", "Counting from the valence-band top, the study from r²SCAN's energies, in the same gap, has (+1/0) at 0.69 eV; (0/−1) at 2.99 eV; (−1/−2) at 4.33 eV. Not all of that study's levels are settled.", "At a charge of +1, with two unpaired electrons and 74% of the atoms' spin on one Mn, it has 6 O at 1.80 to 2.06 Å, where Hf had 6 O at 1.97 to 2.20 Å. At a charge of 0, with three unpaired electrons and 94% of the atoms' spin on one Mn, it has 6 O at 1.83 to 2.06 Å, where Hf had 6 O at 1.97 to 2.20 Å. At a charge of −1, with four unpaired electrons and 96% of the atoms' spin on one Mn, it has 6 O at 1.87 to 2.18 Å, where Hf had 6 O at 1.97 to 2.20 Å. At a charge of −2, with five unpaired electrons and 96% of the atoms' spin on one Mn, it has 6 O at 2.04 to 2.29 Å, where Hf had 6 O at 1.97 to 2.20 Å.", "At a charge of +1, HSE06 leaves a force of 2.2 eV/Å, net of any in the perfect cell, on an atom, so that state might gain up to some tenths of an eV by relaxing.", "At a charge of +3 at least one starting structure didn't settle, or rearranged the whole cell, and is left out. Where Mn has a partly filled d or f shell, its levels are less sure, since its structures and spins come from semilocal functionals, and a hybrid too can misplace such a shell. At a charge of +3 a state with four unpaired electrons lay lowest in PBEsol, but had some of its charge in a band. So the one that was kept, with no unpaired electrons, may be an excited state, and that charge more stable than it seems.", "These further numbers aren't settled. A state at a charge of +3 isn't counted, since a carrier is held only weakly or loosely, and a distortion that wasn't calculated might trap it. If it is counted, then by HSE06's own states, at +3, +1, 0, −1 and −2, the uncounted state at a charge of +3 misses being stable by 0.50 eV. The energy of so spread a hole depends on the cell. At its one k-point, the perfect crystal's highest filled level lies 0.10 eV below the valence-band top, and the hole gains up to 0.13 eV by exchange with itself.", "HSE06 often makes so wide a gap too narrow, by a few tenths of an eV or, in the widest, by over 2 eV, so levels may lie further from one edge or both than is given, and one just inside the true gap may be missed."]}, "run_times": {"this_property": ["Our DFT code, r²SCAN single point (18 atoms, 36 k-points): 16 s on 4 vCPUs (Intel Xeon Platinum 8259CL).", "Our DFT code, HSE06 single point (18 atoms, 24 k-points): 44 s on 16 vCPUs (AMD EPYC).", "Our DFT code, r²SCAN single point with band energies (18 atoms, 75 k-points, bands at 4 k-points): 16 s on 4 vCPUs (AMD EPYC).", "Our DFT code, r²SCAN DFPT Γ-point phonons, permittivity and Born charges with their ground state (18 atoms, 36 k-points, further k-points of its own for the field's response): 46 s on 16 vCPUs (AMD EPYC).", "pydefect, finite-size charge corrections, 45 runs: 2 to 4 s each on 4 vCPUs (AMD EPYC), summing to 2.0 min.", "Its runs, timed or not, include those on the perfect crystal, and the semilocal search for the defect's structures."]}}